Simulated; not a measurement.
{"formula": "Tl3NbSe4", "space_group": "I-43m", "property": "piezoelectric response", "method": {"name": "r²SCAN+rVV10, from the Berry phases and stresses of strained cells, the Born charges and the vibrations at Γ, at 0 K, with the response to a field in r²SCAN", "program": "dft", "known_error": "In our tests of r²SCAN on three crystals like wurtzite, d₃₃ was 2 to 20% from the measured one, and a soft crystal's coefficients, or those whose electrons' and atoms' parts largely cancel, can be much further off."}, "notes": ["The coefficients are the independent ones of one domain, in Voigt's notation, with x along a and y in the plane of a and b. e is for a held strain, and d for a free crystal. Both change sign in the inverted crystal.", "The values leave out spin–orbit coupling.", "The remaining notes are on the crystal's structure and ground state.", "The gap in r²SCAN+rVV10 is typically 20 to 30% too narrow, by our tests.", "With spin–orbit coupling a gap in r²SCAN+rVV10 is usually too narrow, so it needn't be nearer the real one than the gap without."], "caution": "Some of these results are doubtful; see the notes after them.", "values": {"largest_longitudinal_e_C_per_m2": 0.54, "largest_longitudinal_d_pC_per_N": null, "largest_shear_d_pC_per_N": null, "size_of_hydrostatic_d_pC_per_N": 0.0, "largest_longitudinal_g_mV_m_per_N": 324, "largest_thickness_coupling_k2_percent": 5.5, "largest_shear_thickness_coupling_k2_percent": null, "largest_clamped_film_e31f_C_per_m2": 0.9, "largest_harvesting_figure_GPa": 4.4, "e_C_per_m2": {"e14": -0.47}, "d_pC_per_N": null, "elastic_constants_GPa": {"C11": 51.1, "C12": 13.4, "C44": 3.8}}, "structure": {"cell": {"a": 7.858}, "sites": [["Tl", "6b", 0, 0.5, 0.5], ["Nb", "2a", 0, 0, 0], ["Se", "8c", 0.1768, 0.1768, 0.1768]], "relaxed_in": "r²SCAN+rVV10", "starting_structure": "a calculated one from the Materials Project"}, "ground_state": {"method": "r²SCAN+rVV10", "program": "dft", "energy_above_hull_meV_per_atom": 0, "magnetic_order": "none"}, "notes_on_the_results": {"notes": ["Strain coefficient, for a free crystal, as calculated but too unsure to count: d₁₄ = −125 pC/N.", "The longitudinal e is largest in size along [111], at −0.54 C/m². Of that, −0.23 comes from the electrons with the atoms held, and −0.31 from the atoms' shifts, to which the vibration at 63 cm⁻¹ (49% Tl, 37% Se and 13% Nb, by kinetic energy) gives −0.40.", "A plate's most nearly longitudinal thickness vibration has a coupling k² of up to 5.5%, with the plate's normal along [111]. Along it, the static permittivity with the cell held is 18.5, and the stiffness against stretching is 31 GPa. A shear thickness vibration's k² is too unsure to count as a result, since a small error in the forces would change it by more than a quarter.", "In a film that its substrate holds in the plane, the transverse coefficient e₃₁,f, which is the charge on its faces for a stretch in the plane, is up to 0.90 C/m² in size, with the film's normal along (x, y, z) = (0.68, 0.68, 0.30). With that normal, e₃₁,f is +0.90 C/m² for a stretch along (x, y, z) = (−0.21, −0.21, 0.96), against +0.36 for one across that. Of the +0.90, +0.38 comes from the electrons with the atoms held, and +0.52 from the atoms' shifts, to which the vibration at 63 cm⁻¹ (49% Tl, 37% Se and 13% Nb, by kinetic energy) gives +0.66. The harvesting figure e₃₁,f²/ε is up to 4.4 GPa, with the normal along (x, y, z) = (0.37, 0.37, 0.85), where e₃₁,f is 0.89 C/m² in size and the film's relative permittivity is 20.2.", "The strain coefficients d are too unsure to count one by one, since together they would change by more than a quarter with C₁₁, C₂₂, … C₆₆ each 1 GPa stiffer and the vibrations stiffer by their likely error. Most of that change comes from the elastic constants. So stiffened, the largest longitudinal d would be 49.3 pC/N and the largest shear coefficient would be 85.4 pC/N. A plate's largest voltage coefficient g is less sensitive, and is 324 mV m/N in size, with the field along [111]. The crystal isn't polar, so an equal pressure on all sides gives no polarisation.", "Those oversensitive figures came out as follows: the shear k² 26.5%, the largest longitudinal d 72.3 pC/N and the largest shear coefficient 125.3 pC/N."]}, "run_times": {"this_property": ["r²SCAN+rVV10 finite-difference Γ-point phonons with their ground state (8 atoms, 4×4×4 k-mesh): 93 s on 4 vCPUs (Intel Xeon Platinum 8375C).", "r²SCAN DFPT permittivity and Born charges with their ground state (8 atoms, 4×4×4 k-mesh, further k-points of its own for the field's response): 64 s on 4 vCPUs (Intel Xeon Platinum 8223CL).", "r²SCAN+rVV10 single point with Berry-phase polarisation, 3 runs (8 atoms, 4×4×4 k-mesh): 12 to 16 s each on 4 vCPUs (AMD EPYC), summing to 44 s.", "Together these used 13 vCPU-minutes."]}}